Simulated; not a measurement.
{"material": "amorphous Al₂Ti₂O₇ on SiGe", "family": "amorphous insulators on silicon, germanium and other cubic channels", "design": {"channel": "SiGe", "host": "Al", "guest": "Ti", "share": 0.5, "nitrogen": 0}, "what": "one periodic stack of amorphous Al₂Ti₂O₇ and SiGe(001), with two interfaces", "formula": "Al24Ti24Ge44O100Si44", "method": "A stack is periodic, with two abrupt interfaces on SiGe(001), and has no native oxide, interlayer, hydrogen or fixed charge. The insulator has just enough extra anions to take the electrons of the faces' cut bonds. The channel is an unstrained, ordered cell of eight atoms, and not a random alloy. The insulator was melted and quenched between the faces by the learned potential PET-MAD, with every mass set to 25 u, under restraints that keep the channel whole, its back bonds free of anions, the anions apart and the film unpolarised. Then r²SCAN relaxed it for up to about eight steps at one k-point, with the channel's inner planes held, and lined up the two sides by the potentials at their atoms. The insulator's edges are medians over 6 cells of the glass alone, which PET-MAD quenched and r²SCAN relaxed. They are from PBE0 with 1/ε∞ of exact exchange, in one snapshot of PET-MAD's zero-point and 300 K vibrations. The channel's edges are HSE06's at r²SCAN's lattice, with the valence edge raised as spin–orbit coupling raises r²SCAN's. The code is our DFT code, but for the channel's lattice and spin–orbit shift and the glass's ε∞, which are VASP's.", "check_against_measurements": {"summary": "This method failed its check, against internal photoemission from one group on 12 channels and photoemission from seven groups on silicon. Between channels, a change in the insulator's conduction edge over the channel's valence edge was 0.68 eV off (root mean square), where 0.5 was allowed and predicting no change gives 0.70. A change of insulator was 0.69 eV off for electrons, against 0.64, and 0.87 for holes, against 0.92. Without silica, both were about twice as far off as predicting no change. Against internal photoemission, the conduction edges of insulators other than silica lay 0.5 eV too low on silicon, on average, and 0.5 eV too high on germanium. Barriers for holes were 0.7 eV too high on average, and Al₂O₃'s and HfO₂'s on silicon 0.9 to 2.3 eV too high. Nine of the alloy channels weren't compared, SiGe among them. The channel's gap, which the barrier for electrons subtracts, is unchecked, as are the density, the permittivity and the bonds.", "properties": {}}, "caveats": ["The potential feels no long-range field, and it sets where the ions near the interface end up, and so the interface's dipole. Melting eight pairs again in r²SCAN moved their mean barriers by up to 0.7 eV, and the standard errors leave that out.", "A stack has a gap if r²SCAN gives it over 0.3 eV at its one k-point. The others are averaged in, and the mean is unsound if they are the majority.", "By our own rule, a cell is partly crystallised if its cations' strongest Bragg peak is over half a perfect crystal's. Glassy ones have 0.15 to 0.4 of it, and some lie between.", "The hybrid's gaps of these glasses can miss those of real films by about 2 eV either way. Silica's is 9.9 eV against a measured 8.9 (Afanas'ev and Stesmans, 2000)."], "this_stack": {"electron_barrier_ev": 0.67, "hole_barrier_ev": 4.012, "r2scan_gap_at_one_k_point_ev": 0.335}, "mean_of_all_stacks": {"electron_barrier_ev": 1.035, "hole_barrier_ev": 3.654, "percent_with_a_gap": 80.0}, "partly_crystallised": false, "strongest_bragg_peak_of_the_cations": 0.229, "mean_atom_of_the_channel_faces": {"bonds_to_insulator_anions": 2.062, "bonds_to_insulator_cations": 0.062, "bonds_along_the_face": 0.0, "share_with_under_four_bonds": 0.0}, "largest_force_left_ev_angstrom": 0.077, "quench_ps": 13.8, "structure_from_learned_potential": {"lattice_angstrom": [[11.106, 0.0, 0.0], [0.0, 11.106, 0.0], [0.0, 0.0, 31.482]], "sites_fractional": [["Si", 0.087, 0.0062, 0.4645], ["Ge", 0.242, 0.2349, 0.4355], ["Si", 0.973, 0.4677, 0.4431], ["Ge", 0.2774, 0.7664, 0.4398], ["Si", 0.4731, 0.9826, 0.4384], ["Ge", 0.7824, 0.2394, 0.4296], ["Si", 0.5317, 0.5304, 0.4512], ["Ge", 0.7237, 0.755, 0.4396], ["Si", 0.1217, 0.3811, 0.3976], ["Ge", 0.3763, 0.1186, 0.3916], ["Si", 0.1207, 0.8821, 0.4025], ["Ge", 0.3923, 0.6184, 0.3994], ["Si", 0.6216, 0.3752, 0.4027], ["Ge", 0.9097, 0.0963, 0.3932], ["Si", 0.6133, 0.8833, 0.3932], ["Ge", 0.8789, 0.6279, 0.402], ["Si", 0.006, 0.2508, 0.3521], ["Ge", 0.2407, 0.996, 0.352], ["Si", 0.0027, 0.7523, 0.3566], ["Ge", 0.2508, 0.504, 0.3547], ["Si", 0.5049, 0.2535, 0.3541], ["Ge", 0.7496, 0.0042, 0.3519], ["Si", 0.5011, 0.7484, 0.352], ["Ge", 0.7457, 0.5021, 0.3558], ["Si", 0.1223, 0.125, 0.3087], ["Ge", 0.3778, 0.375, 0.3087], ["Si", 0.1223, 0.625, 0.3087], ["Ge", 0.3778, 0.875, 0.3087], ["Si", 0.6223, 0.125, 0.3087], ["Ge", 0.8778, 0.375, 0.3087], ["Si", 0.6223, 0.625, 0.3087], ["Ge", 0.8778, 0.875, 0.3087], ["Si", 0.0027, 0.0, 0.2646], ["Ge", 0.2472, 0.25, 0.2646], ["Si", 0.0027, 0.5, 0.2646], ["Ge", 0.2472, 0.75, 0.2646], ["Si", 0.5027, 0.0, 0.2646], ["Ge", 0.7472, 0.25, 0.2646], ["Si", 0.5027, 0.5, 0.2646], ["Ge", 0.7472, 0.75, 0.2646], ["Si", 0.1223, 0.375, 0.2205], ["Ge", 0.3778, 0.125, 0.2205], ["Si", 0.1223, 0.875, 0.2205], ["Ge", 0.3778, 0.625, 0.2205], ["Si", 0.6223, 0.375, 0.2205], ["Ge", 0.8778, 0.125, 0.2205], ["Si", 0.6223, 0.875, 0.2205], ["Ge", 0.8778, 0.625, 0.2205], ["Si", 0.0027, 0.25, 0.1764], ["Ge", 0.2472, 0.0, 0.1764], ["Si", 0.0027, 0.75, 0.1764], ["Ge", 0.2472, 0.5, 0.1764], ["Si", 0.5027, 0.25, 0.1764], ["Ge", 0.7472, 0.0, 0.1764], ["Si", 0.5027, 0.75, 0.1764], ["Ge", 0.7472, 0.5, 0.1764], ["Si", 0.1223, 0.125, 0.1323], ["Ge", 0.3778, 0.375, 0.1323], ["Si", 0.1223, 0.625, 0.1323], ["Ge", 0.3778, 0.875, 0.1323], ["Si", 0.6223, 0.125, 0.1323], ["Ge", 0.8778, 0.375, 0.1323], ["Si", 0.6223, 0.625, 0.1323], ["Ge", 0.8778, 0.875, 0.1323], ["Si", 0.9978, 0.0041, 0.0903], ["Ge", 0.2469, 0.2544, 0.0868], ["Si", 0.997, 0.5056, 0.0888], ["Ge", 0.2535, 0.7473, 0.0881], ["Si", 0.5008, 0.0011, 0.0877], ["Ge", 0.7432, 0.2576, 0.0882], ["Si", 0.5006, 0.5011, 0.0864], ["Ge", 0.7471, 0.7536, 0.0871], ["Si", 0.1135, 0.3834, 0.0452], ["Ge", 0.3852, 0.1326, 0.0435], ["Si", 0.1272, 0.8844, 0.0504], ["Ge", 0.383, 0.6278, 0.0401], ["Si", 0.6194, 0.3779, 0.0408], ["Ge", 0.8792, 0.1353, 0.0479], ["Si", 0.62, 0.8776, 0.043], ["Ge", 0.8819, 0.6337, 0.0426], ["Si", 0.0136, 0.2395, 0.0025], ["Ge", 0.2295, 0.0262, 0.0044], ["Si", 0.0334, 0.7491, 0.0058], ["Ge", 0.2264, 0.5176, 0.9992], ["Si", 0.5224, 0.2309, 0.996], ["Ge", 0.7367, 0.0288, 0.0045], ["Si", 0.5251, 0.7377, 0.9963], ["Ge", 0.7341, 0.5263, 0.9982], ["O", 0.9411, 0.2912, 0.9617], ["O", 0.1247, 0.1476, 0.993], ["Al", 0.9722, 0.043, 0.668], ["O", 0.0742, 0.1938, 0.8365], ["Al", 0.4799, 0.5206, 0.8486], ["O", 0.331, 0.481, 0.7309], ["O", 0.2686, 0.9262, 0.6037], ["O", 0.1304, 0.6533, 0.9821], ["O", 0.0602, 0.9135, 0.5786], ["O", 0.2123, 0.5809, 0.837], ["O", 0.5161, 0.8875, 0.7913], ["O", 0.4034, 0.1162, 0.6328], ["Al", 0.4793, 0.8873, 0.7351], ["O", 0.4232, 0.751, 0.7223], ["O", 0.8976, 0.9918, 0.7162], ["O", 0.6345, 0.4968, 0.617], ["O", 0.2346, 0.2932, 0.7836], ["O", 0.6295, 0.6364, 0.4623], ["Ti", 0.8076, 0.9988, 0.5074], ["O", 0.2506, 0.4385, 0.9529], ["Ti", 0.9407, 0.4869, 0.7181], ["O", 0.904, 0.1325, 0.787], ["O", 0.2134, 0.7041, 0.5872], ["O", 0.3606, 0.3114, 0.5657], ["O", 0.8531, 0.0249, 0.8778], ["O", 0.9894, 0.7581, 0.6297], ["Al", 0.7563, 0.4719, 0.8123], ["Al", 0.9951, 0.9923, 0.7606], ["O", 0.6449, 0.6974, 0.7601], ["O", 0.3417, 0.1098, 0.8089], ["Ti", 0.165, 0.3249, 0.5662], ["Ti", 0.2968, 0.1492, 0.7458], ["O", 0.2263, 0.7639, 0.674], ["O", 0.6817, 0.0826, 0.824], ["Ti", 0.677, 0.5718, 0.7231], ["O", 0.9333, 0.3247, 0.7494], ["O", 0.0782, 0.4363, 0.7986], ["Al", 0.3147, 0.6477, 0.7075], ["O", 0.1177, 0.1452, 0.4537], ["Al", 0.3523, 0.6819, 0.613], ["O", 0.4209, 0.9451, 0.8812], ["O", 0.4207, 0.5571, 0.5819], ["O", 0.6007, 0.9707, 0.6105], ["Al", 0.3576, 0.873, 0.9253], ["Ti", 0.871, 0.3764, 0.9155], ["O", 0.7939, 0.5119, 0.7601], ["O", 0.4503, 0.2806, 0.9564], ["Al", 0.3851, 0.4572, 0.5395], ["O", 0.4632, 0.8014, 0.9569], ["O", 0.0205, 0.3997, 0.5717], ["Al", 0.8025, 0.2356, 0.7601], ["Al", 0.749, 0.0108, 0.5962], ["O", 0.001, 0.6806, 0.8148], ["Ti", 0.606, 0.8216, 0.6478], ["O", 0.5647, 0.2664, 0.5295], ["O", 0.1052, 0.9546, 0.6661], ["Al", 0.4834, 0.497, 0.6301], ["Ti", 0.0311, 0.5266, 0.8467], ["O", 0.5691, 0.4528, 0.7204], ["O", 0.9573, 0.0036, 0.489], ["O", 0.8418, 0.5982, 0.5826], ["Ti", 0.4306, 0.3614, 0.7131], ["O", 0.3809, 0.0538, 0.5504], ["O", 0.6258, 0.5481, 0.8277], ["O", 0.7593, 0.2815, 0.8924], ["O", 0.4638, 0.4887, 0.4936], ["O", 0.7447, 0.8706, 0.4804], ["O", 0.8692, 0.4885, 0.8513], ["Al", 0.3583, 0.2607, 0.6204], ["O", 0.2608, 0.2471, 0.6997], ["O", 0.7418, 0.7729, 0.6186], ["Ti", 0.0934, 0.7373, 0.9194], ["O", 0.2795, 0.2788, 0.8821], ["Ti", 0.2439, 0.4848, 0.7861], ["Ti", 0.607, 0.73, 0.8132], ["Al", 0.9047, 0.7907, 0.8374], ["Al", 0.746, 0.0303, 0.6989], ["Al", 0.3565, 0.2669, 0.829], ["O", 0.4483, 0.6787, 0.8399], ["O", 0.0586, 0.0943, 0.9153], ["O", 0.5045, 0.2557, 0.8511], ["Al", 0.3657, 0.3721, 0.9222], ["O", 0.7462, 0.7692, 0.8391], ["O", 0.1809, 0.9593, 0.501], ["O", 0.3348, 0.982, 0.7268], ["O", 0.3897, 0.8738, 0.4566], ["O", 0.0033, 0.8246, 0.9623], ["O", 0.8173, 0.0296, 0.6458], ["O", 0.2722, 0.8503, 0.8201], ["Al", 0.7196, 0.2482, 0.5272], ["O", 0.0058, 0.5079, 0.4915], ["O", 0.3802, 0.5899, 0.6581], ["O", 0.8744, 0.3623, 0.4482], ["O", 0.1157, 0.1093, 0.754], ["O", 0.448, 0.355, 0.6516], ["O", 0.9825, 0.6351, 0.7295], ["O", 0.512, 0.0719, 0.477], ["Al", 0.2944, 0.7148, 0.8474], ["Al", 0.1374, 0.8327, 0.6261], ["O", 0.3257, 0.2609, 0.4835], ["Al", 0.1232, 0.2925, 0.6721], ["O", 0.8099, 0.524, 0.6804], ["O", 0.6129, 0.9257, 0.699], ["O", 0.0986, 0.8664, 0.7491], ["Ti", 0.3911, 0.9568, 0.8261], ["O", 0.7568, 0.1629, 0.4805], ["O", 0.0319, 0.3735, 0.8894], ["Ti", 0.1156, 0.2305, 0.8887], ["O", 0.8254, 0.9106, 0.5605], ["O", 0.4579, 0.8024, 0.6206], ["O", 0.9142, 0.9144, 0.8025], ["O", 0.2056, 0.3131, 0.6233], ["O", 0.0419, 0.6022, 0.9005], ["Ti", 0.4256, 0.9872, 0.6012], ["O", 0.2306, 0.7047, 0.4905], ["O", 0.9891, 0.8321, 0.8845], ["O", 0.8279, 0.9902, 0.9613], ["O", 0.4443, 0.2302, 0.7463], ["O", 0.7559, 0.1189, 0.5565], ["O", 0.2146, 0.6405, 0.7566], ["O", 0.6273, 0.1344, 0.9841], ["O", 0.3841, 0.4303, 0.815], ["O", 0.2594, 0.9566, 0.9561], ["O", 0.7273, 0.3155, 0.8031], ["O", 0.2244, 0.4778, 0.5368], ["Ti", 0.9419, 0.978, 0.9199], ["O", 0.2547, 0.7602, 0.9014], ["Ti", 0.4388, 0.1784, 0.5144], ["Ti", 0.7466, 0.5976, 0.6322], ["O", 0.7957, 0.4866, 0.9482], ["O", 0.7162, 0.1642, 0.7232], ["O", 0.7963, 0.3841, 0.5342], ["Al", 0.2028, 0.8954, 0.7065], ["Al", 0.8309, 0.0361, 0.8242], ["Ti", 0.6577, 0.225, 0.8483], ["Ti", 0.9122, 0.4887, 0.5427], ["Ti", 0.1596, 0.6376, 0.5348], ["Al", 0.0745, 0.7134, 0.764], ["O", 0.0047, 0.6851, 0.5415], ["O", 0.142, 0.1668, 0.5559], ["O", 0.0705, 0.4302, 0.6909], ["O", 0.4529, 0.4792, 0.8991], ["Ti", 0.9119, 0.7707, 0.5823], ["O", 0.6305, 0.6708, 0.6743], ["O", 0.6293, 0.642, 0.9834], ["Ti", 0.1801, 0.0029, 0.5568], ["Ti", 0.0608, 0.2515, 0.7828], ["O", 0.0131, 0.1892, 0.6655]]}, "structure_after_r2scan": {"lattice_angstrom": [[11.106, 0.0, 0.0], [0.0, 11.106, 0.0], [0.0, 0.0, 31.482]], "sites_fractional": [["Si", 0.0903, 0.9953, 0.4639], ["Ge", 0.2431, 0.2257, 0.4359], ["Si", 0.9744, 0.4575, 0.4427], ["Ge", 0.2792, 0.7556, 0.4385], ["Si", 0.4742, 0.9718, 0.4366], ["Ge", 0.7861, 0.2285, 0.4294], ["Si", 0.5342, 0.5176, 0.449], ["Ge", 0.7247, 0.743, 0.4377], ["Si", 0.124, 0.3726, 0.398], ["Ge", 0.3778, 0.1133, 0.3916], ["Si", 0.1244, 0.8734, 0.4029], ["Ge", 0.3945, 0.6103, 0.3984], ["Si", 0.6254, 0.3639, 0.4028], ["Ge", 0.9125, 0.0878, 0.3924], ["Si", 0.617, 0.8756, 0.3928], ["Ge", 0.8823, 0.6207, 0.4021], ["Si", 0.0029, 0.247, 0.3519], ["Ge", 0.2391, 0.9926, 0.3519], ["Si", 0.002, 0.7501, 0.3562], ["Ge", 0.2488, 0.4998, 0.3542], ["Si", 0.5036, 0.2509, 0.3536], ["Ge", 0.7483, 0.0023, 0.3513], ["Si", 0.4996, 0.746, 0.3514], ["Ge", 0.7448, 0.4977, 0.3557], ["Si", 0.1223, 0.125, 0.3087], ["Ge", 0.3778, 0.375, 0.3087], ["Si", 0.1223, 0.625, 0.3087], ["Ge", 0.3778, 0.875, 0.3087], ["Si", 0.6223, 0.125, 0.3087], ["Ge", 0.8778, 0.375, 0.3087], ["Si", 0.6223, 0.625, 0.3087], ["Ge", 0.8778, 0.875, 0.3087], ["Si", 0.0027, 0.0, 0.2646], ["Ge", 0.2472, 0.25, 0.2646], ["Si", 0.0027, 0.5, 0.2646], ["Ge", 0.2472, 0.75, 0.2646], ["Si", 0.5027, 0.0, 0.2646], ["Ge", 0.7472, 0.25, 0.2646], ["Si", 0.5027, 0.5, 0.2646], ["Ge", 0.7472, 0.75, 0.2646], ["Si", 0.1223, 0.375, 0.2205], ["Ge", 0.3778, 0.125, 0.2205], ["Si", 0.1223, 0.875, 0.2205], ["Ge", 0.3778, 0.625, 0.2205], ["Si", 0.6223, 0.375, 0.2205], ["Ge", 0.8778, 0.125, 0.2205], ["Si", 0.6223, 0.875, 0.2205], ["Ge", 0.8778, 0.625, 0.2205], ["Si", 0.0027, 0.25, 0.1764], ["Ge", 0.2472, 0.0, 0.1764], ["Si", 0.0027, 0.75, 0.1764], ["Ge", 0.2472, 0.5, 0.1764], ["Si", 0.5027, 0.25, 0.1764], ["Ge", 0.7472, 0.0, 0.1764], ["Si", 0.5027, 0.75, 0.1764], ["Ge", 0.7472, 0.5, 0.1764], ["Si", 0.1223, 0.125, 0.1323], ["Ge", 0.3778, 0.375, 0.1323], ["Si", 0.1223, 0.625, 0.1323], ["Ge", 0.3778, 0.875, 0.1323], ["Si", 0.6223, 0.125, 0.1323], ["Ge", 0.8778, 0.375, 0.1323], ["Si", 0.6223, 0.625, 0.1323], ["Ge", 0.8778, 0.875, 0.1323], ["Si", 0.9981, 0.0045, 0.0894], ["Ge", 0.2474, 0.2518, 0.0867], ["Si", 0.9986, 0.5022, 0.0883], ["Ge", 0.2543, 0.7464, 0.088], ["Si", 0.5022, 0.9976, 0.088], ["Ge", 0.7476, 0.2546, 0.0874], ["Si", 0.5013, 0.4988, 0.0863], ["Ge", 0.7484, 0.7516, 0.0873], ["Si", 0.1131, 0.3783, 0.0435], ["Ge", 0.3851, 0.1265, 0.0437], ["Si", 0.1268, 0.8819, 0.0495], ["Ge", 0.3837, 0.6254, 0.0395], ["Si", 0.6195, 0.3726, 0.0408], ["Ge", 0.8831, 0.1348, 0.0436], ["Si", 0.6203, 0.8726, 0.0426], ["Ge", 0.8822, 0.6299, 0.0421], ["Si", 0.0256, 0.2337, 0.9968], ["Ge", 0.2343, 0.0169, 0.0032], ["Si", 0.0331, 0.7449, 0.0057], ["Ge", 0.2276, 0.5125, 0.9993], ["Si", 0.5223, 0.2247, 0.9968], ["Ge", 0.7348, 0.0233, 0.0045], ["Si", 0.5298, 0.7292, 0.996], ["Ge", 0.7359, 0.5181, 0.9991], ["O", 0.9779, 0.2743, 0.949], ["O", 0.1393, 0.1444, 0.9883], ["Al", 0.9742, 0.0215, 0.668], ["O", 0.0662, 0.1857, 0.8407], ["Al", 0.4783, 0.5006, 0.8481], ["O", 0.3292, 0.4595, 0.7302], ["O", 0.2716, 0.9065, 0.6033], ["O", 0.13, 0.6495, 0.9812], ["O", 0.0638, 0.896, 0.5782], ["O", 0.21, 0.5644, 0.8369], ["O", 0.5163, 0.8661, 0.7909], ["O", 0.4063, 0.0954, 0.6331], ["Al", 0.4809, 0.8662, 0.735], ["O", 0.4252, 0.7306, 0.7213], ["O", 0.9004, 0.9729, 0.7164], ["O", 0.638, 0.4734, 0.6178], ["O", 0.2325, 0.2719, 0.7856], ["O", 0.6307, 0.6248, 0.4604], ["Ti", 0.8097, 0.9835, 0.5068], ["O", 0.246, 0.4338, 0.952], ["Ti", 0.9433, 0.466, 0.7195], ["O", 0.9032, 0.1122, 0.788], ["O", 0.2177, 0.6838, 0.586], ["O", 0.3657, 0.2931, 0.5666], ["O", 0.845, 0.0036, 0.8772], ["O", 0.9935, 0.7385, 0.6286], ["Al", 0.7565, 0.4529, 0.8131], ["Al", 0.9958, 0.9724, 0.7615], ["O", 0.6455, 0.6782, 0.7597], ["O", 0.3403, 0.091, 0.81], ["Ti", 0.1713, 0.3084, 0.5665], ["Ti", 0.2952, 0.1287, 0.7478], ["O", 0.2269, 0.7432, 0.674], ["O", 0.6787, 0.0662, 0.822], ["Ti", 0.6789, 0.5509, 0.7235], ["O", 0.9337, 0.3031, 0.7506], ["O", 0.0779, 0.4228, 0.796], ["Al", 0.3158, 0.6279, 0.7067], ["O", 0.1196, 0.136, 0.455], ["Al", 0.356, 0.6586, 0.6114], ["O", 0.4237, 0.9243, 0.8799], ["O", 0.4268, 0.5347, 0.5814], ["O", 0.6037, 0.9481, 0.6104], ["Al", 0.3594, 0.8577, 0.9253], ["Ti", 0.8718, 0.3751, 0.9099], ["O", 0.7961, 0.493, 0.7611], ["O", 0.4459, 0.2696, 0.9572], ["Al", 0.392, 0.4365, 0.538], ["O", 0.4677, 0.7874, 0.9553], ["O", 0.0284, 0.386, 0.5726], ["Al", 0.8022, 0.2149, 0.7609], ["Al", 0.7515, 0.9907, 0.596], ["O", 0.9994, 0.6635, 0.814], ["Ti", 0.608, 0.7995, 0.6473], ["O", 0.5672, 0.254, 0.5282], ["O", 0.1075, 0.9336, 0.6658], ["Al", 0.4863, 0.4756, 0.6303], ["Ti", 0.0378, 0.5104, 0.8475], ["O", 0.5692, 0.4332, 0.7209], ["O", 0.9591, 0.987, 0.4876], ["O", 0.8453, 0.5781, 0.583], ["Ti", 0.4309, 0.3398, 0.7137], ["O", 0.3876, 0.0349, 0.5505], ["O", 0.6235, 0.5274, 0.8267], ["O", 0.7633, 0.2708, 0.8901], ["O", 0.4654, 0.4765, 0.4916], ["O", 0.7465, 0.8574, 0.4794], ["O", 0.8657, 0.4751, 0.853], ["Al", 0.3622, 0.2401, 0.6206], ["O", 0.2597, 0.226, 0.7014], ["O", 0.7426, 0.7496, 0.6182], ["Ti", 0.0942, 0.7259, 0.92], ["O", 0.272, 0.2603, 0.8846], ["Ti", 0.2426, 0.4662, 0.7854], ["Ti", 0.6059, 0.7097, 0.8129], ["Al", 0.9041, 0.7719, 0.8376], ["Al", 0.7481, 0.0089, 0.6991], ["Al", 0.3502, 0.2475, 0.8317], ["O", 0.4462, 0.6581, 0.8388], ["O", 0.0567, 0.0686, 0.9135], ["O", 0.5029, 0.2376, 0.8504], ["Al", 0.3595, 0.3589, 0.9236], ["O", 0.7449, 0.749, 0.8383], ["O", 0.1837, 0.9477, 0.501], ["O", 0.3351, 0.9614, 0.7276], ["O", 0.3891, 0.8653, 0.4554], ["O", 0.0005, 0.8161, 0.9612], ["O", 0.8195, 0.0064, 0.6459], ["O", 0.2719, 0.8304, 0.8193], ["Al", 0.7219, 0.2301, 0.5274], ["O", 0.0092, 0.4938, 0.4919], ["O", 0.3814, 0.5692, 0.6573], ["O", 0.8729, 0.3553, 0.4484], ["O", 0.1158, 0.0887, 0.757], ["O", 0.45, 0.3344, 0.6524], ["O", 0.9853, 0.6152, 0.7289], ["O", 0.5138, 0.0592, 0.4761], ["Al", 0.2943, 0.6972, 0.848], ["Al", 0.1411, 0.8128, 0.6253], ["O", 0.3274, 0.2472, 0.485], ["Al", 0.1255, 0.2712, 0.6721], ["O", 0.8123, 0.5023, 0.6812], ["O", 0.6151, 0.9038, 0.6992], ["O", 0.0986, 0.8467, 0.749], ["Ti", 0.3907, 0.9364, 0.8255], ["O", 0.7622, 0.1485, 0.4806], ["O", 0.0383, 0.3725, 0.8839], ["Ti", 0.105, 0.2181, 0.8954], ["O", 0.8274, 0.8913, 0.5604], ["O", 0.4615, 0.7792, 0.6194], ["O", 0.9108, 0.8942, 0.802], ["O", 0.2105, 0.2939, 0.6241], ["O", 0.0396, 0.5924, 0.9], ["Ti", 0.4284, 0.9667, 0.601], ["O", 0.2318, 0.6888, 0.4896], ["O", 0.9883, 0.8161, 0.8838], ["O", 0.8224, 0.979, 0.9605], ["O", 0.4436, 0.2098, 0.7471], ["O", 0.7551, 0.1004, 0.5569], ["O", 0.2161, 0.6217, 0.7562], ["O", 0.6266, 0.1288, 0.9829], ["O", 0.3805, 0.4106, 0.8149], ["O", 0.2633, 0.9457, 0.9547], ["O", 0.7268, 0.2971, 0.8033], ["O", 0.231, 0.4589, 0.5359], ["Ti", 0.9355, 0.9585, 0.9199], ["O", 0.2557, 0.7454, 0.9012], ["Ti", 0.4421, 0.1621, 0.514], ["Ti", 0.7495, 0.5753, 0.6326], ["O", 0.8025, 0.4657, 0.9498], ["O", 0.7184, 0.1433, 0.7232], ["O", 0.8029, 0.3636, 0.5354], ["Al", 0.2034, 0.8743, 0.7065], ["Al", 0.8269, 0.015, 0.8239], ["Ti", 0.6564, 0.2059, 0.8484], ["Ti", 0.9171, 0.4697, 0.5431], ["Ti", 0.1621, 0.6178, 0.533], ["Al", 0.075, 0.694, 0.7641], ["O", 0.0072, 0.668, 0.5414], ["O", 0.1471, 0.1508, 0.5565], ["O", 0.0699, 0.408, 0.6909], ["O", 0.4485, 0.4599, 0.8981], ["Ti", 0.9137, 0.7502, 0.5817], ["O", 0.6335, 0.6485, 0.6745], ["O", 0.6333, 0.6332, 0.9817], ["Ti", 0.1832, 0.9861, 0.5569], ["Ti", 0.0591, 0.2322, 0.786], ["O", 0.017, 0.1669, 0.6643]]}, "definitions": "The barrier for holes is the channel's valence edge less the insulator's, and that for electrons is the insulator's conduction edge less the channel's. By our own rule, the glass's valence edge passes over one filled level for every 20 anions, which in oxides usually puts it 0.2 to 0.7 eV under the highest, and with nitrogen can put it further. Its conduction edge passes over up to as many empty levels that are spread over fewer than ten atoms.", "run_times": ["r²SCAN and HSE06 on the channel's crystal in our DFT code (8 atoms): 40 s on 16 vCPUs (AMD EPYC).", "melt, quench and vibrations of the glass with PET-MAD, 6 runs (110 atoms): 818 to 1,363 s each on 4 vCPUs (Intel Xeon).", "r²SCAN relaxation of the glass in our DFT code, 6 runs (110 atoms): 114 to 442 s each on 16 vCPUs (AMD EPYC, Intel Xeon).", "levels of the glass in our DFT code, once with HSE06 and twice with dielectric-dependent PBE0, 6 runs (110 atoms): 258 to 387 s each on 16 vCPUs (AMD EPYC, Intel Xeon).", "melt and quench of the insulator on the channel with PET-MAD, 10 runs (236 atoms): 1,101 to 1,605 s each on 16 vCPUs (AMD EPYC).", "r²SCAN relaxation of the stack in our DFT code, 10 runs (236 atoms): 175 to 924 s each on 16 vCPUs (AMD EPYC, Intel Xeon)."]}